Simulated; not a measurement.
{"material": "Fdd2 PdF₄(100) on P6₃mc AlN(11-20)", "family": "junctions of semiconductors and insulators", "design": {"substrate": "AlN", "film": "PdF4", "fit": 1}, "method": "One abrupt interface between two stoichiometric slabs in vacuum, at 0 K, with the film strained to the substrate. Indices are on the axes of each space group's standard setting. Each crystal was relaxed beforehand in r²SCAN+rVV10 in VASP. The learned potential PET-MAD ranked its faces and endings, and with D3 chose the arrangement, and but for magnetic metals and some other magnets set the film's thinning and inner displacements and each slab's far face, which DFT holds as they are. r²SCAN+rVV10 in our DFT code (PAW, 480 eV, dipole correction) relaxed up to 6 Å on each side of the interface, and the same atoms of each slab alone, for up to three pairs of endings. The values are those of the pair with the highest work of separation less the cost of its two cuts, which is the potential's less what the bare slabs gain in DFT. Band edges are those of the unstrained bulk crystals in HSE06, plus any spin–orbit shift from r²SCAN in VASP, lined up by the atoms' potentials in each slab's middle, and followed to the interface along any field there.", "check_against_measurements": {"summary": "The valence offsets were compared with published measurements on 103 pairs, whatever face was measured, and the conduction offsets on 40, many of them derived from measured gaps. They were 0.91 and 0.93 eV off (root mean square). Half of the valence offsets were within 0.38 eV, but 19 missed by over 1 eV, and the worst by 3.9 eV. Sorted afterwards, those with a face that is said to be made neutral by a partly filled plane, or with a warning of a field, did no better than predicting no change, and those with a gap of over 6 eV were about 1.2 eV off. The work and the dipole are unchecked. About a fifth of the library was added after this comparison: most of its magnets, ordered alloys and semimetals, every crystal of over 24 atoms, and those with Pr, Nd or a noble gas.", "properties": {"valence offset": {"bar": "missed, with a mean error in a change of 0.92 eV, against a bar of 0.35 and 1.76 for predicting no change", "least_change_taken_as_resolved": "0.95 eV"}, "conduction offset": {"bar": "missed, with a mean error in a change of 0.70 eV, against a bar of 0.35 and 1.42 for predicting no change", "least_change_taken_as_resolved": "0.95 eV"}}}, "warnings": ["Nothing tests how far the two crystals would react in time, or whether this interface could be grown. Other faces, endings or oxygen contents can give very different values."], "caution": "Some of these results are doubtful; see the notes after them.", "substrate": {"formula": "AlN", "space_group": "P6_3mc", "lattice_lengths_A": [3.102, 3.102, 4.972], "face": "(11-20)", "cells_in_the_ending": 1, "outer_planes_before_relaxing": "Al₂N₂, Al₂N₂ at 1.6 Å", "on_the_relaxed_bare_face": "each element's outermost atom lies at a depth of 0.0 Å for N and 0.2 Å for Al", "hse06_gap_eV": 5.64, "r2scan_rvv10_gap_without_spin_orbit_coupling_eV": 4.88, "spin_orbit_coupling_included": false, "bare_ionisation_energy_eV": 6.85, "bare_electron_affinity_eV": 1.2}, "film": {"formula": "PdF4", "space_group": "Fdd2", "lattice_lengths_A": [9.1, 9.437, 5.586], "face": "(100)", "cells_in_the_ending": 1, "outer_planes_before_relaxing": "F₂, Pd at 1.2 Å, F₄ at 2.4 Å (the cut goes through a plane of F₄, and leaves it partly filled, with F₂)", "on_the_relaxed_bare_face": "each element's outermost atom lies at a depth of 0.0 Å for F and 1.4 Å for Pd", "note": "The lattice lengths are the unstrained crystal's, and the bare levels the strained film's.", "hse06_gap_eV": 2.96, "r2scan_rvv10_gap_without_spin_orbit_coupling_eV": 1.27, "spin_orbit_coupling_included": true, "bare_ionisation_energy_eV": 12.25, "bare_electron_affinity_eV": 9.29}, "fit": "2 cells of PdF₄(100) on 2 of AlN(11-20), with [01-1] along [1-100], in 53.4 Å² and 196 atoms; the film is strained by +3.6% and −2.2% in the plane and +0.1% along its normal", "values": {"valence_offset_eV": -0.77, "conduction_offset_eV": -3.46, "work_of_separation_J_per_m2": 3.2, "shortest_distance_across_A": 1.74, "interface_dipole_eV": 4.63, "alignment": "staggered (type II), with the lower conduction edge in PdF₄ and the higher valence edge in AlN"}, "standard_errors": {}, "definitions": {"valence_offset_eV": "The film's valence edge less the substrate's.", "conduction_offset_eV": "The film's conduction edge less the substrate's.", "work_of_separation_J_per_m2": "The energy to part the interface into two relaxed slabs, with the film still strained.", "shortest_distance_across_A": "The shortest distance between an atom of the substrate and one of the film.", "interface_dipole_eV": "How far joining raises the film's levels against the substrate's, from where a common vacuum level puts them."}, "search": ["the learned potential PET-MAD, with D3's dispersion, relaxed 32 placings, and has a work of separation of 3.38 J/m² for this one", "AlN ends, before relaxing and in one cell of its face, in Al₂N₂, Al₂N₂ at 1.6 Å", "PdF₄ ends, before relaxing and in one cell of its face, in F₂, Pd at 1.2 Å, F₄ at 2.4 Å (the cut goes through a plane of F₄, and leaves it partly filled, with F₂)"], "other_endings": [], "bonding": "shortest distance across 1.74 Å (F–Al, the film's atom first); contacts within 1.17 times their covalent radii and 0.7 Å of both atoms' shortest: F–Al 9.4 per nm² at 1.74–2.01 Å, Pd–N 3.7 per nm² at 2.01–2.14 Å", "structure": {"cell_A": [[0.0, 5.372, 0.0], [-9.944, 0.0, 0.0], [0.0, 0.0, 56.0]], "symbols": "Al Al N N Al Al N N Al Al N N Al Al N N Al Al N N Al Al N N Al Al N N Al Al N N Al Al N N Al Al N N Al Al N N Al Al N N Al Al N N Al Al N N Al Al N N Al Al N N Al Al N N Al Al N N Al Al N N Al Al N N Al Al N N Al Al N N Al Al N N Al Al N N F F Pd F F F F Pd F F F F Pd F F F F Pd F F F F Pd F F F F Pd F F F F Pd F F F F Pd F F F F Pd F F F F Pd F F F F Pd F F F F Pd F F F F Pd F F F F Pd F F F F Pd F F F F Pd F F F F Pd F F F F Pd F F F F Pd F F F F Pd F F", "substrate_atoms": 96, "positions_from_the_learned_potential_A": [[-0.1, 0.73, 7.72], [-2.59, 4.64, 7.72], [-1.86, 0.9, 7.55], [-4.35, 4.48, 7.55], [-9.94, 3.57, 9.03], [-2.48, 1.8, 9.03], [-1.89, 3.58, 9.07], [-4.38, 1.79, 9.07], [-0.01, 0.89, 10.65], [-2.49, 4.48, 10.65], [-1.91, 0.91, 10.63], [-4.39, 4.47, 10.63], [-0.01, 3.58, 12.18], [-2.49, 1.79, 12.18], [-1.9, 3.58, 12.18], [-4.39, 1.79, 12.18], [-0.01, 0.9, 13.73], [-2.49, 4.48, 13.73], [-1.91, 0.9, 13.73], [-4.39, 4.48, 13.73], [-0.01, 3.58, 15.28], [-2.49, 1.79, 15.28], [-1.91, 3.58, 15.28], [-4.39, 1.79, 15.28], [-0.01, 0.9, 16.83], [-2.49, 4.48, 16.83], [-1.91, 0.9, 16.83], [-4.39, 4.48, 16.83], [-0.01, 3.58, 18.38], [-2.49, 1.79, 18.38], [-1.91, 3.58, 18.38], [-4.39, 1.79, 18.38], [-0.01, 0.89, 19.95], [-2.5, 4.48, 19.93], [-1.9, 0.89, 19.91], [-4.39, 4.47, 19.93], [-0.01, 3.58, 21.49], [-2.48, 1.78, 21.48], [-1.9, 3.57, 21.44], [-4.38, 1.78, 21.5], [-9.93, 0.87, 23.08], [-2.49, 4.44, 23.05], [-1.88, 0.85, 22.97], [-4.38, 4.45, 23.06], [-9.91, 3.56, 24.57], [-2.4, 1.79, 24.51], [-1.76, 3.45, 24.39], [-4.27, 1.83, 24.58], [-5.07, 0.73, 7.72], [-7.56, 4.64, 7.72], [-6.84, 0.9, 7.55], [-9.32, 4.48, 7.55], [-4.97, 3.57, 9.03], [-7.46, 1.8, 9.03], [-6.87, 3.58, 9.07], [-9.35, 1.79, 9.07], [-4.98, 0.89, 10.65], [-7.47, 4.48, 10.65], [-6.88, 0.91, 10.63], [-9.37, 4.47, 10.63], [-4.98, 3.58, 12.18], [-7.47, 1.79, 12.18], [-6.88, 3.58, 12.18], [-9.36, 1.79, 12.18], [-4.98, 0.9, 13.73], [-7.47, 4.48, 13.73], [-6.88, 0.9, 13.73], [-9.36, 4.48, 13.73], [-4.98, 3.58, 15.28], [-7.47, 1.79, 15.28], [-6.88, 3.58, 15.28], [-9.36, 1.79, 15.28], [-4.98, 0.9, 16.83], [-7.47, 4.48, 16.83], [-6.88, 0.9, 16.83], [-9.36, 4.48, 16.83], [-4.98, 3.58, 18.38], [-7.47, 1.79, 18.38], [-6.88, 3.58, 18.38], [-9.36, 1.79, 18.38], [-4.98, 0.89, 19.95], [-7.47, 4.48, 19.92], [-6.87, 0.89, 19.91], [-9.36, 4.48, 19.92], [-4.97, 3.57, 21.52], [-7.45, 1.79, 21.47], [-6.86, 3.57, 21.42], [-9.35, 1.79, 21.5], [-4.96, 0.86, 23.06], [-7.44, 4.46, 22.99], [-6.85, 0.87, 22.96], [-9.32, 4.48, 23.01], [-5.01, 3.57, 24.76], [-7.43, 1.77, 24.51], [-6.78, 3.44, 24.34], [-9.28, 1.79, 24.67], [-0.25, 3.9, 48.45], [-2.54, 5.2, 48.08], [-1.38, 4.15, 47.03], [-9.88, 3.16, 45.95], [-2.33, 2.49, 47.32], [-0.16, 0.37, 46.54], [-2.63, 4.48, 45.46], [-9.57, 1.46, 45.01], [-3.92, 5.33, 43.55], [-1.39, 1.35, 44.4], [-1.32, 4.06, 43.53], [-3.97, 2.65, 43.85], [-9.75, 4.05, 42.49], [-3.02, 1.36, 41.47], [-0.44, 2.72, 41.39], [-2.92, 4.06, 41.38], [-0.55, 0.01, 41.28], [-2.3, 0.02, 40.26], [-1.44, 1.46, 39.16], [-3.79, 0.15, 39.18], [-3.79, 2.84, 39.02], [-1.44, 4.15, 39.04], [-2.29, 2.71, 37.94], [-0.54, 2.7, 36.92], [-2.93, 1.38, 36.83], [-0.44, 0.03, 36.82], [-3.03, 4.04, 36.73], [-9.76, 1.36, 35.71], [-3.93, 0.11, 34.61], [-1.31, 1.5, 34.62], [-1.3, 4.19, 34.47], [-3.92, 2.81, 34.49], [-9.75, 4.05, 33.39], [-3.02, 1.36, 32.37], [-0.44, 2.72, 32.28], [-2.92, 4.06, 32.27], [-0.55, 0.01, 32.18], [-2.28, 0.01, 31.15], [-1.45, 1.43, 30.04], [-3.78, 0.08, 30.08], [-3.79, 2.78, 29.74], [-1.44, 4.05, 29.96], [-2.25, 2.7, 28.73], [-0.61, 2.62, 27.38], [-3.11, 1.43, 27.48], [-0.57, 0.04, 28.05], [-2.88, 3.99, 27.56], [-9.86, 0.96, 26.56], [-1.67, 0.67, 25.65], [-4.1, 4.76, 25.69], [-5.23, 1.22, 48.45], [-7.51, 2.51, 48.08], [-6.36, 1.46, 47.03], [-4.91, 0.47, 45.95], [-7.3, 5.18, 47.32], [-5.13, 3.06, 46.54], [-7.61, 1.79, 45.46], [-4.59, 4.14, 45.01], [-8.89, 2.64, 43.55], [-6.36, 4.03, 44.4], [-6.29, 1.37, 43.53], [-8.94, 5.33, 43.85], [-4.78, 1.36, 42.49], [-7.99, 4.04, 41.47], [-5.41, 0.04, 41.39], [-7.9, 1.38, 41.38], [-5.52, 2.69, 41.28], [-7.27, 2.7, 40.26], [-6.41, 4.14, 39.16], [-8.76, 2.84, 39.18], [-8.76, 0.16, 39.02], [-6.41, 1.47, 39.04], [-7.26, 0.02, 37.94], [-5.51, 0.02, 36.92], [-7.9, 4.07, 36.83], [-5.41, 2.72, 36.82], [-8.0, 1.35, 36.73], [-4.78, 4.05, 35.71], [-8.9, 2.8, 34.61], [-6.28, 4.18, 34.62], [-6.27, 1.5, 34.47], [-8.89, 0.12, 34.49], [-4.78, 1.36, 33.39], [-7.99, 4.04, 32.37], [-5.41, 0.04, 32.28], [-7.9, 1.38, 32.27], [-5.52, 2.69, 32.18], [-7.26, 2.72, 31.18], [-6.38, 4.18, 30.11], [-8.77, 2.73, 30.12], [-8.76, 0.0, 29.95], [-6.42, 1.52, 29.92], [-7.25, 0.03, 28.89], [-5.44, 2.92, 26.61], [-7.79, 3.97, 27.84], [-5.48, 0.08, 27.99], [-8.15, 1.26, 27.57], [-4.79, 1.11, 26.39], [-6.65, 0.65, 25.61], [-9.22, 4.59, 25.8]], "relaxed_positions_A": [[-0.1, 0.73, 7.72], [-2.59, 4.64, 7.72], [-1.86, 0.9, 7.55], [-4.35, 4.48, 7.55], [-9.94, 3.57, 9.03], [-2.48, 1.8, 9.03], [-1.89, 3.58, 9.07], [-4.38, 1.79, 9.07], [-0.01, 0.89, 10.65], [-2.49, 4.48, 10.65], [-1.91, 0.91, 10.63], [-4.39, 4.47, 10.63], [-0.01, 3.58, 12.18], [-2.49, 1.79, 12.18], [-1.9, 3.58, 12.18], [-4.39, 1.79, 12.18], [-0.01, 0.9, 13.73], [-2.49, 4.48, 13.73], [-1.91, 0.9, 13.73], [-4.39, 4.48, 13.73], [-0.01, 3.58, 15.28], [-2.49, 1.79, 15.28], [-1.91, 3.58, 15.28], [-4.39, 1.79, 15.28], [-0.01, 0.9, 16.83], [-2.49, 4.48, 16.83], [-1.91, 0.9, 16.83], [-4.39, 4.48, 16.83], [-0.01, 3.58, 18.38], [-2.49, 1.79, 18.38], [-1.91, 3.58, 18.38], [-4.39, 1.79, 18.38], [-0.0, 0.9, 19.94], [-2.5, 4.48, 19.93], [-1.9, 0.89, 19.92], [-4.39, 4.47, 19.94], [-0.01, 3.58, 21.49], [-2.48, 1.78, 21.47], [-1.9, 3.57, 21.46], [-4.38, 1.77, 21.51], [-9.93, 0.88, 23.08], [-2.49, 4.45, 23.05], [-1.88, 0.86, 22.99], [-4.39, 4.44, 23.08], [-9.9, 3.57, 24.58], [-2.41, 1.79, 24.52], [-1.76, 3.46, 24.42], [-4.27, 1.83, 24.6], [-5.07, 0.73, 7.72], [-7.56, 4.64, 7.72], [-6.84, 0.9, 7.55], [-9.32, 4.48, 7.55], [-4.97, 3.57, 9.03], [-7.46, 1.8, 9.03], [-6.87, 3.58, 9.07], [-9.35, 1.79, 9.07], [-4.98, 0.89, 10.65], [-7.47, 4.48, 10.65], [-6.88, 0.91, 10.63], [-9.37, 4.47, 10.63], [-4.98, 3.58, 12.18], [-7.47, 1.79, 12.18], [-6.88, 3.58, 12.18], [-9.36, 1.79, 12.18], [-4.98, 0.9, 13.73], [-7.47, 4.48, 13.73], [-6.88, 0.9, 13.73], [-9.36, 4.48, 13.73], [-4.98, 3.58, 15.28], [-7.47, 1.79, 15.28], [-6.88, 3.58, 15.28], [-9.36, 1.79, 15.28], [-4.98, 0.9, 16.83], [-7.47, 4.48, 16.83], [-6.88, 0.9, 16.83], [-9.36, 4.48, 16.83], [-4.98, 3.58, 18.38], [-7.47, 1.79, 18.38], [-6.88, 3.58, 18.38], [-9.36, 1.79, 18.38], [-4.97, 0.89, 19.94], [-7.46, 4.48, 19.92], [-6.87, 0.89, 19.92], [-9.36, 4.48, 19.93], [-4.97, 3.57, 21.52], [-7.45, 1.79, 21.46], [-6.86, 3.57, 21.44], [-9.35, 1.79, 21.52], [-4.96, 0.86, 23.06], [-7.45, 4.47, 23.0], [-6.86, 0.88, 22.98], [-9.33, 4.47, 23.03], [-5.0, 3.57, 24.77], [-7.45, 1.77, 24.52], [-6.79, 3.45, 24.36], [-9.29, 1.8, 24.69], [-0.26, 3.9, 48.46], [-2.54, 5.2, 48.09], [-1.39, 4.15, 47.04], [-9.89, 3.16, 45.96], [-2.33, 2.49, 47.33], [-0.16, 0.37, 46.55], [-2.64, 4.47, 45.47], [-9.57, 1.46, 45.02], [-3.92, 5.33, 43.56], [-1.39, 1.35, 44.41], [-1.33, 4.06, 43.54], [-3.97, 2.65, 43.86], [-9.75, 4.05, 42.5], [-3.02, 1.36, 41.48], [-0.45, 2.72, 41.39], [-2.93, 4.06, 41.39], [-0.55, 0.0, 41.29], [-2.3, 0.02, 40.27], [-1.45, 1.45, 39.17], [-3.8, 0.15, 39.19], [-3.79, 2.84, 39.03], [-1.44, 4.15, 39.05], [-2.29, 2.71, 37.95], [-0.54, 2.7, 36.93], [-2.93, 1.38, 36.84], [-0.44, 0.03, 36.83], [-3.04, 4.03, 36.74], [-9.76, 1.36, 35.72], [-3.93, 0.11, 34.62], [-1.31, 1.5, 34.63], [-1.3, 4.19, 34.48], [-3.93, 2.81, 34.49], [-9.75, 4.05, 33.4], [-3.02, 1.36, 32.38], [-0.45, 2.72, 32.29], [-2.93, 4.06, 32.28], [-0.55, 0.0, 32.19], [-2.28, 0.01, 31.16], [-1.47, 1.44, 30.05], [-3.78, 0.1, 30.09], [-3.8, 2.81, 29.79], [-1.43, 4.06, 29.98], [-2.26, 2.72, 28.76], [-0.64, 2.62, 27.43], [-3.13, 1.44, 27.55], [-0.58, 0.05, 28.08], [-2.89, 4.01, 27.6], [-9.87, 0.97, 26.58], [-1.71, 0.7, 25.7], [-4.11, 4.74, 25.72], [-5.23, 1.22, 48.46], [-7.52, 2.51, 48.09], [-6.36, 1.46, 47.04], [-4.92, 0.47, 45.96], [-7.3, 5.18, 47.33], [-5.13, 3.06, 46.55], [-7.61, 1.79, 45.47], [-4.6, 4.14, 45.02], [-8.89, 2.64, 43.56], [-6.37, 4.03, 44.41], [-6.3, 1.37, 43.54], [-8.94, 5.33, 43.86], [-4.78, 1.36, 42.5], [-8.0, 4.04, 41.48], [-5.42, 0.04, 41.39], [-7.9, 1.38, 41.39], [-5.52, 2.69, 41.29], [-7.27, 2.7, 40.27], [-6.42, 4.14, 39.17], [-8.77, 2.84, 39.19], [-8.76, 0.16, 39.03], [-6.41, 1.46, 39.05], [-7.27, 0.02, 37.95], [-5.51, 0.01, 36.93], [-7.9, 4.07, 36.84], [-5.41, 2.72, 36.83], [-8.01, 1.35, 36.74], [-4.79, 4.05, 35.72], [-8.9, 2.8, 34.62], [-6.28, 4.18, 34.63], [-6.28, 1.5, 34.48], [-8.9, 0.12, 34.49], [-4.78, 1.36, 33.4], [-8.0, 4.04, 32.38], [-5.42, 0.04, 32.29], [-7.9, 1.38, 32.28], [-5.52, 2.69, 32.19], [-7.26, 2.72, 31.19], [-6.39, 4.18, 30.12], [-8.78, 2.73, 30.13], [-8.78, -0.01, 30.0], [-6.43, 1.5, 29.95], [-7.28, 0.03, 28.92], [-5.48, 2.92, 26.61], [-7.83, 3.98, 27.87], [-5.53, 0.09, 28.01], [-8.16, 1.27, 27.63], [-4.82, 1.1, 26.39], [-6.71, 0.67, 25.65], [-9.22, 4.58, 25.82]], "largest_force_eV_per_A": 0.042}, "notes_on_the_results": {"warnings": ["The slab of PdF₄ carries a field, by which its levels are put 0.25 eV higher at the interface than in its middle. The values are less sure for that.", "Alone, the slab of PdF₄ has states deep in its gap, as a face that isn't fully reconstructed does. Its bare levels, the dipole and the work may therefore be far from a real surface's, and so may the line-up where the crystals hardly bond.", "The joined cell has next to no gap in r²SCAN, so the offsets depend on how the states there are filled.", "The joined cell has rearranged, moving an atom of F in PdF₄ by 3.5 Å, and another search could end elsewhere.", "The crystals have begun to react or mix, and the values include that. These atoms have lost at least half of their shortest bonds to their own crystal, and are bonded to the other: 1 F of PdF₄ (from Pd to Al).", "Alone, the slab of PdF₄ has rearranged, moving an atom of F by 2.1 Å. Its bare levels are that slab's, and the work is measured against it.", "The calculated cell of PdF₄ differs in shape from its measured one by over 5%, so the fit and the strains may not be the real crystal's."]}, "run_times": ["structure search with the learned potential PET-MAD and D3 (196 atoms): 619 s on 16 vCPUs (AMD EPYC).", "r²SCAN+rVV10 potentials and edges of a bulk crystal in our DFT code, 2 runs (4 to 10 atoms): 4 to 9 s each on 16 vCPUs (AMD EPYC).", "HSE06 band edges of a bulk crystal in our DFT code, 2 runs (4 to 10 atoms): 8 to 19 s each on 16 vCPUs (Intel Xeon).", "r²SCAN+rVV10 relaxation of a slab in our DFT code, 3 runs (96 to 196 atoms): 201 to 1,533 s each on 16 vCPUs (Intel Xeon).", "r²SCAN+rVV10 single point of a slab in our DFT code, 3 runs (96 to 196 atoms): 20 to 231 s each on 16 vCPUs (AMD EPYC)."]}